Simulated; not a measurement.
{"formula": "CdCl2", "space_group": "R-3m", "property": "relaxed structure and ground state", "method": {"name": "LAK", "program": "VASP 6.6.1", "in_general": "The crystal is relaxed with density functional theory in VASP, a plane-wave PAW code, using LAK, a meta-GGA functional, with spin. DFT starts from a learned potential's guess (PET-MAD or PET-OMat) where that lies near the starting structure, and from the starting structure too where the guess goes far. A few collinear magnetic orders are tried wherever a moment survives, and the relaxation keeps the starting symmetry unless such an order lowers it. All this is at 0 K, for perfectly ordered crystals, without zero-point energy, spin–orbit coupling, a Hubbard U or long-range dispersion forces. VASP gives the energies, forces and stresses, and our own optimiser moves the atoms and the cell, with the stress corrected for the finite cutoff."}, "values": {"volume_Å3_per_atom": 25.93, "density_g_per_cm3": 3.91, "formation_energy_eV_per_atom": -1.534, "band_gap_eV": 4.14, "least_direct_gap_eV": 4.28, "magnetic_order": "none"}, "structure": {"cell": {"a": 3.929, "c": 17.46}, "sites": [["Cd", "3a", 0, 0, 0], ["Cl", "6c", 0, 0, 0.2516]], "relaxed_in": "LAK", "starting_structure": "a measured one from the Crystallography Open Database", "before_relaxation": {"space_group": "R-3m", "cell": {"a": 3.853, "c": 17.458}, "sites": [["Cd", "3a", 0, 0, 0], ["Cl", "6c", 0, 0, 0.25]]}}, "measured": ["Measured at an unlisted temperature: a = 3.853 Å and c = 17.458 Å (Zeitschrift für Kristallographie 74, 546, 1930; COD 1011332). Cells that old were often given in kX units, and so may be 0.2% too short. The relaxed volume is 4.0% larger. In the measured cell, the relaxed fractional coordinates put every atom within 0.03 Å of its measured place."], "notes_on_the_results": {"notes": ["Relaxed CdCl₂: space group R-3m, 3 atoms in the primitive cell, 25.93 Å³ per atom, 3.91 g/cm³", "Neighbours: Cd has 6 Cl at 2.68 Å [CdCl₆ octahedron, angles 86 to 94°]. Cl has 3 Cd at 2.68 Å. The shortest Cd–Cd distance is 3.93 Å.", "The strongest bonds, judged by their lengths, form layers, and the shortest contact between those is Cl–Cl at 3.74 Å.", "Formation energy: −1.534 eV per atom, from hcp Cd (space group P6_3/mmc) and Cl₂ molecules.", "Magnetism: no moments survive from a start with parallel spins.", "Band gap (LAK): 4.14 eV, indirect, from the zone-boundary point k = (0, 0.5, 1) to Γ. The least direct gap is 4.28 eV, at Γ. Here k is in the reciprocal axes of the conventional cell."]}, "run_times": {"this_calculation": ["VASP, LAK single point (3 atoms, 64 k-points, spin-polarised, light settings): 29 s on 4 vCPUs (Intel Xeon).", "The learned potential PET-OMat, finite-difference Hessian to precondition DFT's relaxation, 2 runs (3 atoms): 8 to 9 s each on 4 vCPUs.", "VASP, LAK relaxation, 2 runs (3 atoms): 79 s (256 k-points, 3 steps) and 92 s (64 k-points, 6 steps) on 4 vCPUs (Intel Xeon).", "VASP, LAK single point with band energies (3 atoms, 108 k-points, bands at 107 k-points): 64 s on 4 vCPUs (Intel Xeon).", "Together these used 19 vCPU-minutes."]}}